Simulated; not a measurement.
{"subject": "Diffusion of one H adatom on bare α-quartz SiO₂(0001), closed by siloxane bridges", "series": ["Adatoms on bare α-quartz SiO₂(0001), closed by siloxane bridges, in which the adatom changes", "H adatoms on bare faces of compounds and semiconductors, in which the substrate changes"], "substrate": "The cell has H₁₄O₇₇Si₃₅ and one adatom, in 12.88 × 12.88 Å at 120°, and is 23.4 Å high. The slab was cut from the bulk crystal, with five planes of Si. Its lowest layers are held at the bulk's places, and their cut bonds are capped with OH. Its top was annealed with the learned potential PET-MAD-S 1.6, and r²SCAN+rVV10 then chose among several forms. Its lattice constants are r²SCAN+rVV10's. Its highest filled level lies at its back. The clean slab was relaxed in each semilocal method, also from one random shake, which found nothing lower by over 0.02 eV.", "method": {"r²SCAN+rVV10": "Plane-wave PAW in the DFT code, with a cutoff of 570 eV (the middle of a smooth one), 2 × 2 k-points centred on Γ, Gaussian smearing of 0.01 eV extrapolated to zero, and a dipole correction. Spin is collinear, with a free moment. Each site and saddle is converged to 0.03 eV/Å on DFT's own forces, and each saddle's DFT curvature along its path is negative or nearly zero, unless a doubt says otherwise. Forces had an SCF tolerance of 1e-6 eV an atom, which is looser than the default. Each energy had the default, and the program's search for lower electronic states.", "rev-vdW-DF2": "Converged in the same way in the same cell, with a cutoff of 510 eV. r²SCAN+rVV10's points didn't give its barriers, so it had a search of its own, from those paths.", "PBEsol": "Converged in the same way in the same cell, with a cutoff of 510 eV. r²SCAN+rVV10's points didn't give its barriers, so it had a search of its own, from those paths.", "HSE06+D3(BJ)": "Single points on r²SCAN+rVV10's structures, at 510 eV, with the search for lower electronic states. D3 has its published weights, under which its coefficients can jump along a path, so the barriers are HSE06's without it. Only each route's highest saddle was repeated.", "search": "The learned potential PET-MAD-S v1.6.0, corrected to this case's 204 r²SCAN+rVV10 points, proposed the structures. From 18 unlike places it found 5 sites and traced 9 paths between sites. Exchange with the surface's atoms isn't covered. Every energy here is DFT's, but which sites a saddle joins, and the stability of each point in other directions, rest on that corrected potential. Routes that stop at a minimum beneath the surface weren't sought.", "left_out": "The energies have no zero-point or thermal part, and no spin–orbit coupling. The cell is neutral, and the surface has no defects but those named."}, "known_errors": ["Against 87 measured barriers on flat faces, mostly of metals, r²SCAN+rVV10's median error is 26% (0.08 eV), more often too high than too low, which misses our mark of 20%. Between cases that share an adatom or a substrate and differ by over 0.1 eV, it has the right order in 169 of 186 pairs, with a mean error of 47% of the mean difference. The measurements have errors too, and those of different laboratories sometimes differ severalfold. Only 9 of them aren't on metals (Ge(001), Si(001), TiO2(110), graphene), and there the median error is 31% (0.09 eV), or 26% in PBEsol.", "Against 26 measured adsorption energies of metal atoms, nearly all on metals, r²SCAN+rVV10's median error is 26% (0.53 eV; always guessing the measured median gives 15%), and it binds too strongly in 21. That misses our mark of 10%.", "A harder search from other starts, begun on another potential, was made for 19 random cases of this sort (4 slower ones, on the less symmetric faces above all, had not ended, and may do worse). It changed 1 of 18 barriers by over 0.03 eV (+0.12 eV), and 3 more had a value in only one of the searches. Rearranged structures are only met by chance, and it met one over 0.1 eV below the usual search's lowest in 4 of those cases. In one its lowest site was 0.1 eV (3%) lower.", "Thicker or wider slabs of this sort weren't tried with an adatom."], "meanings": "An adsorption energy is from the clean slab and the free atom, and is negative where the atom binds. A barrier for hopping is the highest saddle on the lowest route that was found from the adatom's lowest site to a copy of it, less that site's energy. A structure counts as rearranged, and not as a site, if an atom of the slab has left its place, or if the adatom lies over 2 Å below where it would touch the slab from above (by covalent radii).", "doubts": ["Some of these results are doubtful; see the notes after them."], "energies_eV": {"barrier for hopping, in the easiest direction": {"r²SCAN+rVV10": 0.01, "rev-vdW-DF2": 0.005, "PBEsol": 0.002}, "adsorption energy": {"r²SCAN+rVV10": -0.049, "rev-vdW-DF2": -0.052, "PBEsol": -0.004, "HSE06+D3(BJ)": -0.034}}, "not_found": ["HSE06 has no barrier for hopping in the easiest direction, as it puts the saddle's structure 0.001 eV below the site's."], "agreement_between_methods": ["The barrier for hopping spans 0.008 eV among these 3 methods.", "The adsorption energy spans 0.048 eV among these 4 methods, or 138% of their mean size.", "They agree on the sign of each energy that more than one of them gives."], "rates_per_second": {"about": "At 25, 100, 250 and 400 °C, for crossing one copy of that saddle from the site that its barrier counts from, by transition-state theory with no tunnelling or recrossing. The prefactors haven't been checked against measurements, and an error of 0.1 eV in a barrier changes a rate 49-fold at 25 °C and 5.6-fold at 400 °C.", "hopping, in the easiest direction": {"prefactor": "6.2e12, 7.8e12, 1.1e13, 1.4e13 (assumed to be kT/h, so these rates may be tenfold off or more)", "note": "The barrier is under 3 kT from 25 °C in r²SCAN+rVV10, rev-vdW-DF2 and PBEsol. The motion is then no longer by separate hops, and the rate is only a scale.", "r²SCAN+rVV10": "4.2e12, 5.7e12, 8.7e12, 1.2e13", "rev-vdW-DF2": "5.1e12, 6.7e12, 9.8e12, 1.3e13", "PBEsol": "5.7e12, 7.3e12, 1.0e13, 1.4e13", "fastest_over_slowest": "1.4, 1.3, 1.2, 1.1"}}, "routes_in_r²SCAN+rVV10": {"barrier for hopping, in the easiest direction": "Routes of this height span the whole plane. On the corrected potential one of them has 4 moves, of 1.1, 1.6, 0.9 and 3.0 Å, and advances by (-3.7, -3.2) Å."}, "sites_and_saddles_in_r²SCAN+rVV10": {"lowest site": {"nearest_neighbours_A": "1 O at 2.88, 1 O at 3.03, 1 O at 3.28, 1 Si at 3.58, 1 O at 3.59, 1 Si at 3.77, 1 O at 3.96, 1 Si at 3.99", "height_over_the_clean_slab's_outermost_atom_A": 2.32, "most_displaced_atom_of_the_slab": "O, by 0.01 Å", "adatom's_Bader_charge_e": 0.01, "adatom's_Hirshfeld_moment_muB": 0.94, "cell's_moment_muB": 1.0, "highest_filled_and_lowest_empty_level_at_the_sampled_k_points_from_the_vacuum_eV": {"r²SCAN+rVV10": [-7.86, -2.53], "HSE06+D3(BJ)": [-8.54, -2.01]}, "atoms_around_the_adatom_A": "H 0.00 0.00 0.00; O -0.98 0.89 -2.56; O 1.14 -1.58 -2.32; O -1.48 -1.68 -2.40; Si -2.01 -0.26 -2.95; O 2.20 1.51 -2.40; Si -0.13 -2.33 -2.96; O 0.22 3.20 -2.32; Si -1.05 2.45 -2.97; O -3.46 0.02 -2.32"}, "saddle of the hop": {"energy_over_the_lowest_site_eV": 0.01, "nearest_neighbours_A": "1 O at 2.98, 1 O at 3.03, 1 Si at 3.38, 1 O at 3.68, 1 O at 3.88, 1 Si at 3.94", "height_over_the_clean_slab's_outermost_atom_A": 2.66, "most_displaced_atom_of_the_slab": "O, by 0.01 Å", "adatom's_Bader_charge_e": 0.01, "adatom's_Hirshfeld_moment_muB": 0.94, "cell's_moment_muB": 1.0, "highest_filled_and_lowest_empty_level_at_the_sampled_k_points_from_the_vacuum_eV": {"r²SCAN+rVV10": [-7.96, -2.55], "HSE06+D3(BJ)": [-8.65, -2.0]}, "adatom's_rough_share_of_the_motion_along_the_path": 1.0, "atoms_around_the_adatom_A": "H 0.00 0.00 0.00; O -1.16 -0.06 -2.74; O 1.46 0.05 -2.66; Si 0.19 -0.71 -3.30; O 0.26 -2.26 -2.89; O -0.66 2.51 -2.88; Si -1.69 1.36 -3.29"}, "other site 1": {"energy_over_the_lowest_site_eV": 0.004, "nearest_neighbours_A": "1 O at 3.06, 1 O at 3.08, 1 O at 3.20, 1 Si at 3.24", "height_over_the_clean_slab's_outermost_atom_A": 2.58, "most_displaced_atom_of_the_slab": "O, by 0.01 Å", "adatom's_Bader_charge_e": 0.01, "adatom's_Hirshfeld_moment_muB": 0.94, "cell's_moment_muB": 1.0, "highest_filled_and_lowest_empty_level_at_the_sampled_k_points_from_the_vacuum_eV": {"r²SCAN+rVV10": [-8.03, -2.64]}, "atoms_around_the_adatom_A": "H 0.00 0.00 0.00; O 0.61 1.04 -2.81; O 0.11 -1.53 -2.66; O -1.88 0.16 -2.58; Si -0.42 -0.12 -3.21; O 2.72 -1.43 -2.58; Si 1.45 -2.19 -3.23; Si 0.53 2.59 -3.23"}, "other site 2": {"energy_over_the_lowest_site_eV": 0.005, "nearest_neighbours_A": "1 O at 3.00, 1 O at 3.05, 1 O at 3.14, 1 Si at 3.20", "height_over_the_clean_slab's_outermost_atom_A": 2.55, "most_displaced_atom_of_the_slab": "O, by 0.01 Å", "adatom's_Bader_charge_e": 0.01, "adatom's_Hirshfeld_moment_muB": 0.94, "cell's_moment_muB": 1.0, "highest_filled_and_lowest_empty_level_at_the_sampled_k_points_from_the_vacuum_eV": {"r²SCAN+rVV10": [-8.0, -2.64]}, "atoms_around_the_adatom_A": "H 0.00 0.00 0.00; O 1.19 1.05 -2.55; O 0.00 -1.26 -2.78; O -1.43 0.95 -2.63; Si -0.08 0.29 -3.19; Si -1.04 -2.42 -3.18; O -2.49 -2.13 -2.55; O 3.17 -0.64 -2.63"}, "other site 3": {"energy_over_the_lowest_site_eV": 0.005, "nearest_neighbours_A": "1 O at 2.98, 1 O at 3.14, 1 Si at 3.38, 1 O at 3.53, 1 O at 3.55, 1 Si at 3.74", "height_over_the_clean_slab's_outermost_atom_A": 2.58, "most_displaced_atom_of_the_slab": "O, by 0.01 Å", "adatom's_Bader_charge_e": 0.01, "adatom's_Hirshfeld_moment_muB": 0.94, "cell's_moment_muB": 1.0, "highest_filled_and_lowest_empty_level_at_the_sampled_k_points_from_the_vacuum_eV": {"r²SCAN+rVV10": [-8.01, -2.6]}, "atoms_around_the_adatom_A": "H 0.00 0.00 0.00; O 0.67 -0.72 -2.81; O -0.76 1.48 -2.66; Si 0.59 0.83 -3.22; O -1.81 -1.60 -2.58; O 1.86 1.59 -2.58; Si -0.36 -1.88 -3.21"}}, "in_the_other_searches": {"rev-vdW-DF2": {"lowest site": {"nearest_neighbours_A": "1 O at 2.94, 1 O at 3.09, 1 O at 3.34, 1 Si at 3.64, 1 O at 3.67, 1 Si at 3.84", "size_of_the_adatom's_moment_muB": 0.94}, "saddle of the easiest hop": {"nearest_neighbours_A": "1 O at 3.03, 1 O at 3.05, 1 Si at 3.29", "size_of_the_adatom's_moment_muB": 0.94}}, "PBEsol": {"lowest site": {"nearest_neighbours_A": "1 O at 3.40, 1 O at 3.52, 1 O at 3.59, 1 O at 4.01, 1 Si at 4.11, 1 Si at 4.14", "size_of_the_adatom's_moment_muB": 0.97}, "saddle of the easiest hop": {"nearest_neighbours_A": "1 O at 3.22, 1 O at 3.28, 1 Si at 3.74, 1 O at 3.80, 1 Si at 4.01", "size_of_the_adatom's_moment_muB": 0.96}}}, "clean_surface": {"band_edges_on_a_Γ_centred_3x3_mesh_from_the_vacuum_eV": {"r²SCAN+rVV10": [-8.75, -2.25], "HSE06+D3(BJ)": [-9.68, -1.99]}, "the_same_at_the_k_points_of_the_adatom's_runs,_which_can_miss_the_edges": {"r²SCAN+rVV10": [-8.75, -2.25], "HSE06+D3(BJ)": [-9.68, -1.99]}}, "free_atom": {"moment_muB": {"r²SCAN+rVV10": 1.0, "rev-vdW-DF2": 1.0, "PBEsol": 1.0, "HSE06+D3(BJ)": 1.0}}, "notes_on_the_results": {"doubts": ["The search in rev-vdW-DF2 and PBEsol ended with a site or path that DFT hadn't converged and that might change a barrier."]}, "run_times": ["r²SCAN+rVV10 relaxation of a clean slab (126 atoms): 133 s on 16 vCPUs (AMD EPYC).", "search for sites and paths on the learned potential PET-MAD-S v1.6.0 (127 atoms): 1,619 s on 16 vCPUs (AMD EPYC).", "r²SCAN+rVV10 single points that steer the search in the DFT code, 34 runs (127 atoms): 79 to 438 s each on 16 vCPUs (AMD EPYC, AMD EPYC 9755, Intel Xeon, Intel Xeon 6975P-C).", "search for sites and paths on the learned potential PET-MAD-S v1.6.0, corrected to the DFT points so far, 46 runs (127 atoms): 169 to 6,027 s each on 16 vCPUs (AMD EPYC, Intel Xeon).", "r²SCAN+rVV10 points that settle a minimum, and its search for lower states, in the DFT code, 6 runs (127 atoms): 310 to 2,529 s each on 16 vCPUs (AMD EPYC, AMD EPYC 9755, Intel Xeon).", "r²SCAN+rVV10 points that settle a saddle, and its search for lower states, in the DFT code, 17 runs (127 atoms): 440 to 5,803 s each on 16 vCPUs (AMD EPYC, Intel Xeon, Intel Xeon 6975P-C).", "r²SCAN+rVV10 single point of a clean slab, with the search for lower states, in the DFT code (126 atoms): 94 s on 16 vCPUs (AMD EPYC).", "r²SCAN+rVV10 states of a free atom in the DFT code (1 atoms): 39 s on 8 vCPUs (AMD EPYC).", "r²SCAN+rVV10 single point of a clean slab, for its band edges, in the DFT code (126 atoms): 9 s on one H200.", "r²SCAN+rVV10 single points for the adatom's vibrations in the DFT code, 3 runs (127 atoms): 470 to 588 s each on 16 vCPUs (Intel Xeon).", "rev-vdW-DF2 relaxation of a clean slab, 2 runs (126 atoms): 51 to 111 s each on 16 vCPUs (AMD EPYC).", "rev-vdW-DF2 single point of a clean slab, with the search for lower states, in the DFT code (126 atoms): 117 s on 16 vCPUs (AMD EPYC).", "rev-vdW-DF2 states of a free atom in the DFT code (1 atoms): 23 s on 8 vCPUs (AMD EPYC).", "rev-vdW-DF2 points that settle a saddle, and its search for lower states, in the DFT code, 18 runs (127 atoms): 197 to 954 s each on 16 vCPUs (AMD EPYC, Intel Xeon).", "rev-vdW-DF2 points that settle a minimum, and its search for lower states, in the DFT code, 12 runs (127 atoms): 102 to 678 s each on 16 vCPUs (AMD EPYC, Intel Xeon).", "rev-vdW-DF2 single points that steer the search in the DFT code, 15 runs (127 atoms): 52 to 262 s each on 16 vCPUs (AMD EPYC, AMD EPYC 9755, Intel Xeon).", "rev-vdW-DF2 points that settle a saddle, and its search for lower states, in the DFT code (127 atoms): 56 s on one H100.", "PBEsol relaxation of a clean slab, 2 runs (126 atoms): 35 to 86 s each on 16 vCPUs (AMD EPYC).", "PBEsol single point of a clean slab, with the search for lower states, in the DFT code (126 atoms): 106 s on 16 vCPUs (AMD EPYC).", "PBEsol states of a free atom in the DFT code (1 atoms): 8 s on 8 vCPUs (AMD EPYC).", "PBEsol points that settle a saddle, and its search for lower states, in the DFT code, 23 runs (127 atoms): 139 to 871 s each on 16 vCPUs (AMD EPYC, Intel Xeon).", "PBEsol points that settle a minimum, and its search for lower states, in the DFT code, 12 runs (127 atoms): 100 to 715 s each on 16 vCPUs (AMD EPYC, Intel Xeon).", "PBEsol single points that steer the search in the DFT code, 23 runs (127 atoms): 27 to 231 s each on 16 vCPUs (AMD EPYC, AMD EPYC 9755, Intel Xeon).", "PBEsol single points that steer the search in the DFT code, 2 runs (127 atoms): 9 to 11 s each on one H100.", "PBEsol points that settle a saddle, and its search for lower states, in the DFT code, 8 runs (127 atoms): 33 to 78 s each on one H100.", "PBEsol points that settle a minimum, and its search for lower states, in the DFT code, 4 runs (127 atoms): 31 to 136 s each on one H100.", "HSE06+D3(BJ) single point of a clean slab, with the search for lower states, in the DFT code (126 atoms): 33 s on one H200.", "HSE06+D3(BJ) states of a free atom in the DFT code (1 atoms): 17 s on 8 vCPUs (AMD EPYC).", "HSE06+D3(BJ) single point of a clean slab, for its band edges, in the DFT code (126 atoms): 13 s on one H100.", "HSE06+D3(BJ) single points, with the search for lower states, in the DFT code (127 atoms): 84 s on one H100.", "r²SCAN+rVV10 points that settle a saddle, and its search for lower states, in the DFT code (127 atoms): 73 s on one H100.", "r²SCAN+rVV10 points that settle a minimum, and its search for lower states, in the DFT code (127 atoms): 63 s on one H100.", "rev-vdW-DF2 points that settle a minimum, and its search for lower states, in the DFT code (127 atoms): 43 s on one H100."]}